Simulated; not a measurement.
{"formula": "Zr3Ni6Si2", "space_group": "Im-3m", "property": "Bader charges", "method": {"name": "r²SCAN, with Bader's analysis of the density", "program": "our DFT code", "known_error": "In our tests on over 100 crystals, our DFT code's and VASP's mean charges of an element differed by 0.01 e in the median, and by about 0.3 e at most, in perchlorates, where our DFT code's match a calculation with all the electrons."}, "notes": ["A Bader charge is not an oxidation state: in a salt it's usually smaller, and in an alloy it also counts how the atoms share the space.", "Our own script averages the atoms' charges, and gives any maximum of the density on a bond between two like atoms of a non-metal or metalloid to those atoms.", "Electrons between the atoms, as in an electride, count as an atom's unless the density has a maximum there."], "caution": "The crystal's structure or ground state is in some doubt; see the notes after the results.", "values": {"mean_charges_e": {"Zr": 1.41, "Ni": -0.57, "Si": -0.41}, "mean_basin_volumes_Å3": {"Zr": 15.0, "Ni": 12.5, "Si": 15.2}}, "structure": {"cell": {"a": 8.435}, "sites": [["Zr", "12e", 0.2809, 0, 0], ["Ni", "24h", 0, 0.3357, 0.3357], ["Si", "8c", 0.25, 0.25, 0.25]], "relaxed_in": "r²SCAN", "starting_structure": "a calculated one from the Alexandria database"}, "ground_state": {"method": "r²SCAN", "program": "our DFT code", "energy_above_hull_meV_per_atom": 10, "magnetic_order": "ferromagnetic", "kind_of_order_is_decided_in_this_method": false}, "notes_on_the_results": {"notes": ["The remaining notes are on the crystal's structure and ground state.", "The magnetic order is undecided, since the lowest states are too close to rank with confidence. DFT often gives a metal weak moments that the real one lacks, so this one's may not be real."]}, "run_times": {"this_property": ["Our DFT code, r²SCAN single point with Bader charges (22 atoms, 7×7×7 k-mesh, spin-polarised): 64 s on 16 vCPUs (Intel Xeon)."]}}